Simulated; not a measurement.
{"material": "amorphous SiO₂/largely crystalline HfO₂ with an oxide layer of 75% Zr and 25% Nb", "family": "dipole layers between amorphous silica and largely crystalline hafnia", "design": {"dopant": "Nb", "codopant": "Zr", "share": 75}, "added_cations_1e14_per_cm2": {"Nb": 1.81, "Zr": 5.44}, "method": "Learned potentials made this structure. NEP89 quenched the two films, and PET-MAD relaxed them, and then, with every mass set to 25 u, melted the middle of the stack at 5000 K, held it at 3200 K for 4.5 ps, cooled it to 1400 K in 9 ps and then to 100 K, and relaxed it. r²SCAN at 500 eV (PAW, Γ point, dipole correction) then relaxed it for up to 12 steps, towards 0.12 eV/Å. Atoms tagged 0 stayed where the potentials put them, and those tagged 2 moved as one body. The undoped stacks' and crystalline oxides' values were calculated beforehand in the DFT code, with the same PAW files. A threshold shift is the vacuum step of a blank, which is the same stack with a layer of HfO₂, less this stack's.", "check_against_measurements": "This method missed its check: for six elements, differences between mean shifts were 0.32 V off, where 0.25 was allowed and predicting no change gives 0.44. That supports a large change's direction, and not its size. The other quantities are unchecked. No measured shift was compared for Nb. No measured shift was compared for Zr.", "limits": "There is no silicon channel, gate metal or fixed charge, and the layer was put at the interface by hand. The potentials have no explicit long-range electrostatics. PET-MAD's energies favour large dipoles more than r²SCAN's do, so it probably exaggerates differences between layers. The slab's free faces can set its gap. The melt's height is fixed by an assumed volume for each oxide, which the added thickness mostly repeats.", "note": "This is one small glass. Its step scatters from glass to glass by 0.6 to 1.2 V, depending on the layer, so only the mean of many is a prediction. A state's shares are as the DFT code divides it among the atoms, and another division would give other shares.", "zero_of_the_shifts": "The blank only adds HfO₂ to HfO₂, which should shift nothing, yet its vacuum step lies 0.26 ± 0.05 V from that of the stack with no layer, for an unknown cause. So the zero of these shifts is unsure by about that much, and those from the blank were mostly more negative than the measured ones. This layer's mean shift is negative from the blank and positive from the stack with no layer, so the calculation doesn't show which way it moves a threshold.", "threshold_shift_of_all_cells_V": {"mean": -0.087, "standard_error": 0.065, "cells": 128, "mean_from_the_stack_with_no_layer": 0.178}, "r2SCAN": {"vacuum_step_hafnia_less_silica_eV": -1.518, "slab_gap_eV": 3.022, "highest_filled_state_shares": {"O": 0.95, "Si": 0.0, "Hf": 0.05, "Nb": 0.0, "Zr": 0.0}, "lowest_empty_state_shares": {"O": 0.29, "Si": 0.01, "Hf": 0.01, "Nb": 0.67, "Zr": 0.02}, "threshold_shift_V": 0.52, "largest_force_left_eV_per_angstrom": 1.415, "dopants": {"Nb": {"effective_coordination_number": 4.96, "oxygen_bond_angstrom": 1.944, "share_of_its_oxygens_on_Si": 0.22, "share_of_its_oxygens_on_Hf": 0.56}, "Zr": {"effective_coordination_number": 4.89, "oxygen_bond_angstrom": 2.055, "share_of_its_oxygens_on_Si": 0.27, "share_of_its_oxygens_on_Hf": 0.5}}, "Si_O_Si_bridges": 41, "oxygens_on_one_Si": 14, "O_O_bonds": 0}, "structure_from_the_learned_potentials": {"cell_angstrom": [10.5, 10.5, 30.0], "elements": "O O Si Si Si Si O Si O O O Si O O O O O O O O Si Si Si Si O O O O O O O Si O O O O O O Si O Si O O O Si Si Si Si O O Si Si Si O O O Si O O O O O O Si Si Si O O O O O O Hf O O O Hf O Hf O O Hf Hf O Hf O O O O Hf O Hf Hf O O O O O O O O O O O O O O O O Hf O O Hf Hf O Hf O O O O Hf Hf Hf O Hf Hf Hf Hf O O O O O O Hf O O O O Hf Hf O O Hf Nb O O O O Zr O O O O O Zr O O O Zr Zr O Nb Zr O Zr O O O", "tags": "0100001111100111010100100100001000100110110110111110111110110001001100001121112222212221222111221122212121111112122221121212122112112221121121211111111111111111111111111", "positions_angstrom": [[1.488, 1.186, 7.27], [3.614, 1.412, 10.325], [5.208, 3.607, 6.614], [2.001, 6.512, 8.835], [0.108, 1.765, 7.964], [2.524, 10.424, 7.044], [10.21, 2.678, 11.748], [7.39, 0.623, 16.566], [4.158, 3.224, 12.162], [5.057, 0.796, 12.394], [6.852, 9.743, 11.27], [10.142, 4.735, 8.264], [2.964, 9.984, 8.563], [0.198, 0.37, 12.008], [4.498, 9.494, 10.53], [6.795, 7.686, 15.02], [0.076, 7.246, 5.47], [8.816, 10.355, 16.835], [6.92, 10.474, 6.482], [6.64, 0.611, 18.004], [5.449, 0.636, 6.816], [6.545, 5.991, 6.755], [4.597, 4.751, 12.011], [3.738, 6.014, 6.479], [5.057, 3.62, 8.23], [6.88, 4.271, 10.303], [7.717, 6.801, 6.0], [5.443, 2.107, 6.137], [2.614, 6.814, 5.646], [1.752, 9.341, 6.112], [2.146, 6.986, 10.363], [5.653, 4.68, 9.293], [9.348, 0.839, 7.455], [1.266, 7.563, 7.838], [9.167, 8.955, 10.841], [9.539, 5.99, 7.444], [3.376, 6.123, 8.064], [5.087, 8.846, 13.136], [10.016, 4.264, 11.296], [9.103, 8.836, 6.585], [5.364, 9.777, 11.881], [0.425, 1.588, 9.528], [10.342, 3.314, 7.484], [8.585, 0.942, 10.371], [7.327, 5.188, 11.593], [9.23, 7.217, 6.399], [3.801, 1.696, 11.93], [9.258, 9.355, 19.635], [4.533, 5.137, 10.407], [9.501, 4.314, 9.735], [10.077, 1.309, 10.858], [4.172, 0.146, 9.441], [1.136, 6.522, 11.55], [8.727, 4.65, 12.206], [7.439, 2.12, 15.986], [10.099, 6.759, 11.145], [8.899, 7.657, 11.748], [7.96, 9.428, 8.679], [2.512, 1.372, 12.887], [9.728, 4.84, 16.477], [6.523, 4.466, 6.188], [3.907, 4.44, 6.051], [3.986, 0.092, 6.296], [8.052, 9.91, 10.23], [1.427, 7.761, 6.222], [8.323, 10.082, 7.253], [6.09, 5.0, 12.612], [0.982, 4.88, 11.702], [5.176, 6.732, 6.288], [1.083, 5.178, 8.875], [6.45, 5.825, 8.406], [5.37, 0.556, 8.436], [5.876, 4.47, 19.212], [2.385, 5.605, 20.828], [7.566, 4.242, 22.708], [1.926, 8.066, 20.46], [5.668, 9.558, 19.043], [7.549, 3.216, 18.788], [7.567, 8.023, 24.086], [0.572, 6.776, 22.505], [4.067, 4.248, 22.717], [5.817, 5.358, 22.991], [4.065, 8.026, 24.092], [4.488, 0.47, 15.804], [5.817, 0.114, 22.999], [0.567, 4.247, 22.717], [9.316, 1.477, 24.479], [5.889, 2.961, 20.668], [2.316, 1.482, 24.486], [4.066, 2.778, 24.11], [5.817, 1.479, 24.477], [0.502, 6.449, 20.384], [7.59, 7.068, 20.459], [3.827, 8.638, 19.057], [2.317, 9.174, 24.523], [2.316, 3.926, 24.53], [1.032, 1.257, 18.68], [9.558, 8.029, 20.53], [9.313, 3.922, 24.528], [0.569, 9.501, 22.707], [4.059, 1.529, 22.524], [5.766, 8.09, 20.511], [2.315, 6.732, 24.47], [1.411, 5.614, 15.522], [7.565, 1.524, 22.522], [3.631, 5.587, 12.965], [2.303, 3.55, 17.098], [5.884, 5.591, 20.892], [8.99, 8.055, 13.307], [2.596, 4.369, 19.03], [7.027, 10.193, 15.252], [4.055, 6.777, 22.506], [7.606, 1.841, 20.404], [0.568, 8.024, 24.091], [5.819, 9.17, 24.518], [2.317, 0.12, 23.004], [7.567, 9.497, 22.7], [9.108, 0.192, 20.566], [9.99, 2.392, 16.823], [4.065, 9.501, 22.707], [2.121, 9.742, 19.279], [0.566, 2.777, 24.111], [4.198, 1.793, 20.412], [9.318, 6.727, 24.459], [0.63, 2.296, 20.374], [9.317, 5.358, 22.991], [2.316, 5.364, 22.995], [3.894, 7.132, 20.393], [5.868, 0.376, 20.749], [5.82, 3.924, 24.529], [1.046, 6.491, 18.404], [2.37, 0.422, 20.89], [5.815, 6.73, 24.457], [0.568, 1.529, 22.524], [7.566, 2.775, 24.107], [2.585, 3.007, 20.565], [4.296, 3.124, 18.673], [9.315, 9.167, 24.516], [9.206, 5.651, 20.902], [0.31, 0.274, 16.79], [9.318, 0.114, 23.0], [2.205, 10.091, 17.185], [7.565, 6.77, 22.503], [8.124, 3.627, 16.977], [0.734, 3.566, 16.014], [0.187, 8.61, 15.859], [8.682, 7.328, 16.642], [7.56, 6.795, 11.363], [7.758, 8.879, 19.174], [3.292, 1.335, 16.996], [0.03, 9.424, 18.612], [6.492, 4.788, 16.765], [3.67, 7.795, 15.36], [0.432, 3.256, 14.164], [7.232, 6.087, 18.772], [0.162, 6.79, 16.71], [10.209, 0.347, 14.629], [3.97, 0.547, 18.811], [9.253, 2.737, 20.801], [5.178, 9.101, 15.154], [6.748, 6.817, 16.841], [0.639, 4.125, 19.459], [0.721, 1.45, 13.547], [8.661, 8.808, 15.104], [4.169, 5.746, 18.888], [2.644, 6.612, 14.266], [1.471, 7.346, 12.882], [5.713, 8.489, 17.246], [1.644, 1.604, 15.632]]}, "structure_after_r2SCAN": {"cell_angstrom": [10.5, 10.5, 30.0], "elements": "O O Si Si Si Si O Si O O O Si O O O O O O O O Si Si Si Si O O O O O O O Si O O O O O O Si O Si O O O Si Si Si Si O O Si Si Si O O O Si O O O O O O Si Si Si O O O O O O Hf O O O Hf O Hf O O Hf Hf O Hf O O O O Hf O Hf Hf O O O O O O O O O O O O O O O O Hf O O Hf Hf O Hf O O O O Hf Hf Hf O Hf Hf Hf Hf O O O O O O Hf O O O O Hf Hf O O Hf Nb O O O O Zr O O O O O Zr O O O Zr Zr O Nb Zr O Zr O O O", "tags": "0100001111100111010100100100001000100110110110111110111110110001001100001121112222212221222111221122212121111112122221121212122112112221121121211111111111111111111111111", "positions_angstrom": [[1.488, 1.186, 7.27], [3.687, 1.44, 10.314], [5.208, 3.607, 6.614], [2.001, 6.512, 8.835], [0.108, 1.765, 7.964], [2.524, 10.424, 7.044], [10.003, 2.783, 11.664], [7.776, -0.149, 16.656], [4.178, 3.14, 12.269], [5.338, 0.783, 12.273], [6.928, 9.513, 11.216], [10.142, 4.735, 8.264], [2.964, 9.984, 8.563], [0.148, 0.458, 12.004], [4.507, 9.494, 10.533], [7.072, 6.966, 14.894], [0.076, 7.246, 5.47], [9.237, 9.618, 16.865], [6.92, 10.474, 6.482], [7.098, -0.184, 18.142], [5.449, 0.636, 6.816], [6.545, 5.991, 6.755], [4.539, 4.698, 12.006], [3.738, 6.014, 6.479], [5.057, 3.62, 8.23], [6.864, 4.259, 10.308], [7.717, 6.801, 6.0], [5.443, 2.107, 6.137], [2.614, 6.814, 5.646], [1.752, 9.341, 6.112], [2.204, 6.964, 10.355], [5.653, 4.68, 9.293], [9.348, 0.839, 7.455], [1.266, 7.563, 7.838], [9.286, 8.939, 10.793], [9.539, 5.99, 7.444], [3.376, 6.123, 8.064], [5.221, 8.78, 13.1], [9.935, 4.338, 11.253], [9.103, 8.836, 6.585], [5.466, 9.709, 11.836], [0.377, 1.579, 9.539], [10.342, 3.314, 7.484], [8.531, 0.921, 10.394], [7.28, 5.227, 11.568], [9.23, 7.217, 6.399], [3.99, 1.602, 11.918], [9.6, 8.452, 19.529], [4.493, 5.049, 10.396], [9.425, 4.385, 9.688], [9.983, 1.433, 10.871], [4.172, 0.146, 9.441], [1.179, 6.47, 11.513], [8.691, 4.78, 12.226], [7.804, 1.322, 16.024], [10.159, 6.704, 10.994], [8.943, 7.581, 11.586], [7.96, 9.428, 8.679], [2.798, 0.919, 12.803], [10.018, 4.114, 16.481], [6.523, 4.466, 6.188], [3.907, 4.44, 6.051], [3.986, 0.092, 6.296], [8.121, 9.867, 10.217], [1.427, 7.761, 6.222], [8.323, 10.082, 7.253], [6.032, 5.052, 12.579], [0.943, 4.847, 11.706], [5.176, 6.732, 6.288], [1.083, 5.178, 8.875], [6.45, 5.825, 8.406], [5.37, 0.556, 8.436], [6.173, 3.603, 19.169], [2.731, 4.752, 20.802], [7.899, 3.336, 22.643], [2.248, 7.21, 20.393], [6.0, 8.671, 19.002], [7.858, 2.408, 18.723], [7.9, 7.117, 24.022], [0.904, 5.87, 22.44], [4.399, 3.342, 22.652], [6.15, 4.452, 22.926], [4.398, 7.12, 24.028], [4.891, -0.262, 15.861], [6.15, -0.792, 22.934], [0.9, 3.341, 22.652], [9.649, 0.571, 24.414], [6.191, 2.063, 20.581], [2.648, 0.576, 24.422], [4.399, 1.872, 24.046], [6.15, 0.573, 24.412], [0.827, 5.541, 20.341], [7.924, 6.148, 20.371], [4.147, 7.776, 18.979], [2.65, 8.268, 24.459], [2.649, 3.02, 24.465], [1.241, 0.494, 18.758], [9.903, 7.104, 20.39], [9.646, 3.016, 24.464], [0.902, 8.595, 22.642], [4.392, 0.623, 22.459], [6.087, 7.191, 20.432], [2.648, 5.826, 24.405], [1.626, 4.893, 15.464], [7.898, 0.618, 22.457], [3.49, 5.521, 12.875], [2.591, 2.875, 17.068], [6.275, 4.685, 20.833], [9.066, 7.831, 13.167], [2.893, 3.556, 19.003], [7.383, 9.4, 15.384], [4.387, 5.871, 22.442], [7.885, 0.926, 20.282], [0.901, 7.118, 24.027], [6.152, 8.264, 24.454], [2.65, -0.786, 22.94], [7.9, 8.591, 22.636], [9.443, -0.731, 20.481], [10.365, 1.742, 16.814], [4.398, 8.595, 22.642], [2.468, 8.885, 19.22], [0.899, 1.871, 24.046], [4.494, 0.908, 20.371], [9.651, 5.821, 24.394], [0.9, 1.521, 20.425], [9.649, 4.452, 22.926], [2.649, 4.458, 22.931], [4.186, 6.293, 20.35], [6.186, -0.52, 20.718], [6.152, 3.018, 24.465], [1.532, 5.544, 18.375], [2.747, -0.481, 20.829], [6.148, 5.824, 24.392], [0.901, 0.623, 22.459], [7.899, 1.869, 24.042], [2.922, 2.153, 20.514], [4.585, 2.254, 18.556], [9.648, 8.261, 24.452], [9.514, 4.757, 20.839], [0.661, -0.245, 16.892], [9.651, -0.792, 22.935], [2.495, 9.457, 17.16], [7.898, 5.865, 22.438], [8.43, 2.892, 16.933], [1.091, 2.924, 15.928], [0.667, 7.473, 15.579], [8.981, 6.644, 16.586], [7.561, 6.8, 11.206], [8.089, 7.97, 19.09], [3.728, 0.664, 17.005], [0.39, 8.519, 18.502], [6.855, 4.019, 16.528], [3.84, 7.336, 15.258], [0.668, 2.449, 14.11], [7.534, 5.202, 18.651], [0.412, 5.966, 16.813], [10.658, -0.565, 14.702], [4.336, -0.312, 18.75], [9.503, 1.851, 20.756], [5.497, 8.401, 15.078], [7.07, 6.033, 16.686], [0.941, 3.338, 19.533], [1.109, 0.685, 13.655], [9.06, 8.129, 15.076], [4.495, 4.885, 18.881], [2.478, 6.395, 14.347], [1.481, 7.271, 12.855], [6.034, 7.668, 17.198], [2.016, 0.967, 15.647]]}, "run_times": ["melt and quench of 2 cells with the learned potential PET-MAD, 64 runs (169 atoms): 2,537 to 5,374 s each on 4 vCPUs (AMD EPYC, Intel Xeon).", "r²SCAN relaxation, 128 runs (169 atoms): 93 to 1,081 s each on 16 vCPUs (AMD EPYC, Intel Xeon).", "HSE06 single point, 4 runs (169 atoms): 486 to 819 s each on 16 vCPUs (AMD EPYC, Intel Xeon)."]}